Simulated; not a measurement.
{"formula": "HgCd3S4", "space_group": "P-43m", "property": "point defect", "of": {"defect": "interstitial H"}, "method": {"name": "r²SCAN+rVV10 supercell at one k-point, searched from several starting structures in PBEsol, corrected for its size, and set against HSE06's band edges", "program": "VASP 6.6.1, with our DFT code for the band edges and the permittivity, and pydefect 0.10.1 for the correction", "known_error": "Hydrogen's levels were 0.07 eV from measured ones on average in eight semiconductors; formation energies were 0.5 eV off for Schottky and Frenkel pairs, nearly all in halides, and a like calculation of neutral oxygen vacancies was 0.8 eV off."}, "notes": ["Charges from +1 to −1 were calculated, in a supercell of 48 atoms whose images lie 10.2 Å apart. There, at one mean-value k-point, away from Γ, VASP relaxed ten defect structures with PBEsol, and then, with r²SCAN+rVV10, the best at each charge that the defect held. A relaxation stops, often at its first step in the second functional, once it is predicted to gain under 4 meV more in the first or 8 meV in the second, and that gain is counted. One that runs out of steps may have up to 50 meV left. The size correction (after Kumagai and Oba) uses a static permittivity of 11.4.", "H₂ is taken as no richer than at 1000 K and 1 bar, and all else is at 0 K. Steam and hydrogen's other gaseous compounds are counted only as solids at 0 K, so in a crystal that hydrogen reduces easily the true formation energy is higher.", "Only its likeliest places were calculated, so a lower one may have been missed. Only the nearest neighbours are listed, so longer bonds may be left out.", "The remaining notes are on the crystal's structure and ground state.", "Without spin–orbit coupling, a narrow gap in r²SCAN+rVV10 of a compound of Sb, Te, Hg or Tl can be too wide as well as too narrow."], "structure": {"cell": {"a": 5.861}, "sites": [["Hg", "1a", 0, 0, 0], ["Cd", "3c", 0, 0.5, 0.5], ["S", "4e", 0.2518, 0.2518, 0.2518]], "relaxed_in": "r²SCAN+rVV10", "starting_structure": "a calculated one from the Alexandria database"}, "values": {"host_band_gap_eV": 1.66, "stable_charges": [1, 0], "transition_levels": [{"charges": "+1/0", "above_valence_band_eV": 1.65, "below_conduction_band_eV": 0.01, "kind": "shallow donor"}], "formation_energy_with_fermi_level_at_valence_band_top_eV": {"+1": 0.04, "0": 1.69, "-1": 3.96}, "formation_energy_with_fermi_level_in_mid_gap_eV": 0.87, "growth_for_these_energies": {"favours_the_defect": "most", "chemical_potentials_from_elements_at_0_K_eV": {"H": -0.71}, "in_equilibrium_with": ["H₂ gas at 1000 K and 1 bar"]}}, "ground_state": {"method": "r²SCAN+rVV10", "program": "our DFT code", "energy_above_hull_meV_per_atom": 15, "magnetic_order": "none"}, "notes_on_the_results": {"notes": ["Aligned by the mean electrostatic potential, HSE06's valence-band top lies 0.36 eV below r²SCAN+rVV10's, and its conduction-band bottom 0.28 eV above r²SCAN+rVV10's, whose gap is 1.03 eV with the supercell's settings. These values leave out spin–orbit coupling, which hardly changes the ground state's gap. Unless it is said below, a deep level stays put while those edges move, so its depth changes by that edge's shift.", "The level (+1/0) is shallow: no deeper state of its electron was found by a search that began in PBEsol, and a hydrogen-like model with a calculated band mass of 0.13 free-electron masses binds it by roughly 0.014 eV. No negative state was found to be stable in the gap (though the crossing (+1/−1) lies only 0.30 eV inside the conduction band).", "At a charge of +1, it has 1 S at 1.35 Å.", "At a charge of −1 it or the atoms near it can rearrange, but the best such structure that was found misses being stable by 0.61 eV where it comes nearest: it has 3 Cd at 2.08 to 2.14 Å."]}, "run_times": {"this_property": ["Our DFT code, r²SCAN single point, 2 runs (8 atoms): 5 s (54 k-points) and 10 s (256 k-points) on 4 vCPUs (AMD EPYC).", "Our DFT code, r²SCAN single point with band energies, 3 runs (8 atoms): from 6 s (5×5×5 k-mesh, bands at 4 k-points) to 8 s (54 k-points, bands at 19 k-points) on 4 vCPUs (AMD EPYC), summing to 21 s.", "Our DFT code, HSE06 single point (8 atoms, 5×5×5 k-mesh): 24 s on 16 vCPUs (AMD EPYC).", "Our DFT code, r²SCAN DFPT Γ-point phonons, permittivity and Born charges with their ground state (8 atoms, 108 k-points, 500-point k-mesh for the density and further k-points of its own for the field's response): 48 s on 16 vCPUs (AMD EPYC).", "pydefect, finite-size charge corrections, 14 runs: 2 to 3 s each on 4 vCPUs (Intel Xeon), summing to 29 s.", "Its runs, timed or not, include those on the perfect crystal, and any on an element, but not those behind its hull of competing phases."]}}